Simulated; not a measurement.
{"film": "amorphous In–Ga–Zn oxide (In:Ga:Zn = 3:1:1)", "defect": "an oxygen vacancy", "method": "Plane-wave PAW DFT in VASP 6.6.1, with the potentials In_d, Ga_d_GW, Zn, O and H, at 450 eV, in a periodic amorphous cell of about 72 metal atoms, made self-consistent at the one k-point (¼, ¼, ¼). Each run begins with a rough one in PBEsol, which in a charged cell gives a BRMIX warning, as it starts from neutral atoms. Every run is a single point at a structure that r²SCAN relaxed in our DFT code, in a cell that a learned potential had quenched. A defect's structure is a minimum from a search about one site. It needn't be the lowest there, nor its charge the stable one. The cell has one defect for about 100 O, and a uniform background cancels any charge. Its O are matched to the perfect film's by the least movement, which also names any vacant site, and a distance from the defect is from the nearest of that site and its H. r²SCAN and LAK are meta-GGAs, and HSE06 is a screened hybrid. A shift is a core electron's binding energy, as XPS sees it, less its element's mean in the perfect cell. An initial-state shift has no hole, and is that of the depth of r²SCAN's 1s level, for the metals too. A shift with the hole comes from the cost in total energy of taking an electron from one atom's O 1s, In 3d, Ga 2p or Zn 2p shell and out of the cell, while the valence electrons relax, without spin, and the atoms and the other core electrons are held. That cost less the 1s level's depth is set against its mean over eight O, or two atoms of that metal, drawn at random from the perfect cell, and the difference is added to the initial-state shift. A defect's cell is aligned with the perfect one on the levels of the half of the atoms that lie furthest from the defect. The atoms described are any hydroxyl's O, the nearest metal to any H on metal and, where electrons are trapped, the nearby metal or pair of metals whose spheres gain most s electrons in r²SCAN. Beside an H, those must also match the metals that hold the electrons in our DFT code. If that leaves no O or no metal, the most changed one is added, which is that within 4 Å whose 1s level the defect moves most, up or down. In, Ga and Zn count as bonded to O within 2.65, 2.35 and 2.5 Å, and to H within 2.45, 2.2 and 2.25, and H to O within 1.3.", "film's_making": "The film is modelled by 8 cubic, periodic and stoichiometric cells of 168 atoms, with no surface and no hydrogen of their own. A learned potential cooled each from a melt, at 10 K/ps from 1,900 to 700 K, at no pressure. r²SCAN relaxed the cells to zero pressure, though a cube keeps a shear stress of about 1 GPa, and aged them: it put a vacancy (neutral, and +2) or a proton at each O, or a hydride beside each metal atom, relaxed, undid that and relaxed again, and kept any form that was over 0.04 eV lower with no O–O or metal–metal bond. A wider search can still find lower ones. A sputtered or ALD film isn't made so, and its structure may differ.", "known_errors": "An initial-state shift can have the wrong sign beside a defect: in our first 450 or so defects, r²SCAN's hole added 0.4 to 1.0 eV at a hydroxyl, and took 0.3 to 1.0 eV from a metal with trapped electrons, 0.2 ± 0.1 from a hydride's metal and 0.1 ± 0.2 from an O beside a vacancy. Beside a charged defect that was alone, with no free carriers, the shifts would be roughly 0.2 eV higher for each positive charge and lower for each negative one, which can be 100% of them, and that isn't added. The few drawn atoms leave the zero of the shifts with a hole unsure by about 0.04 eV, or 8% of a shift of 0.5 eV. In five defects' cells, a cutoff of 600 eV or four k-points moved r²SCAN's shifts by at most 0.01 eV, or 2% of their mean size. Between gases, such shifts were within about 5% of those of PySCF with all electrons, though each metal had only two or three gases. No larger cell was tried, and no second code has repeated a film.", "lab_check": "Against hydroxyls' measured O 1s shifts in eight crystalline hydroxides and oxyhydroxides, r²SCAN's were 14% (0.16 eV) off on average, mostly too small, which passes our bar of 25%. LAK's and HSE06's were 12% off. In amorphous InGaZnO₄, ZnGa₂O₄ and ZnAl₂O₄, seven separations of O 1s from a metal's line, less the same in that metal's own oxide, were 92% (0.23 eV) off in r²SCAN, which misses that bar, though the sources themselves scatter by 0.1 to 0.3 eV. The shifts of metal–metal bonds in GaSe and InSe had the right sign and were 33% too small, but are too few for a test. No shift at a vacancy or a hydride was checked.", "series": "XPS shifts: oxygen vacancies in amorphous In–Ga–Zn oxide (In:Ga:Zn = 3:1:1)", "cell": {"name": "cell 2, site 159", "atoms_with_no_defect": "In42 Ga14 Zn14 O98", "side_Å": 12.91, "film's_density_g/cm³": 6.27}, "charge": "+2", "metals_about_the_vacant_site_in_the_perfect_film": "In2Zn2", "atoms_within_4_Å_of_the_defect_or_described_below,_by_their_numbers_in_this_cell,_xyz_in_Å": "the vacant site: 0.00 0.00 0.00; O 148: -1.40 0.82 0.50; In 30: -0.52 -0.40 2.15; In 21: -1.27 1.17 -1.56; Zn 65: 2.21 0.79 0.21; O 96: -1.82 -0.91 -1.59; O 141: 2.45 -1.06 0.42; Zn 62: -0.46 -2.33 -1.45; O 153: 1.35 0.28 2.66; Zn 60: -2.90 -0.88 0.20; O 131: 1.82 2.66 0.46; O 118: 0.05 0.77 -3.20; O 166: -2.25 -1.41 1.98; O 87: 2.70 1.10 -1.70; O 81: -0.23 3.01 -1.66; O 85: 1.08 -2.20 -2.47; In 5: -1.79 2.54 1.70; O 90: 0.59 -2.50 2.52; O 162: -0.97 -3.56 -0.12; O 79: -1.36 1.19 3.25; In 0: 2.11 -0.37 -3.10; In 38: 2.49 -1.56 2.46", "atoms": [{"line": "O 1s of atom 96", "is": "the most changed O within 4 Å", "neighbours_(and_how_many_O_each_metal_has)": "Ga at 1.89 Å (4 O), Zn at 1.97 Å (3 O), Zn at 2.09 Å (5 O), In at 2.16 Å (5 O)", "from_the_defect_Å": 2.58, "in_the_perfect_film": "Ga at 1.84 Å (4 O), Zn at 2.04 Å (4 O), Zn at 2.07 Å (5 O), In at 2.15 Å (6 O)", "moved_from_there_Å": 0.16, "initial-state_shift_in_r²SCAN_eV": 0.93, "of_which_the_change_from_the_perfect_film_eV": 0.58, "shift_with_the_hole_eV": {"r²SCAN": 1.05, "LAK": 1.04, "HSE06": 1.07}}, {"line": "Zn 2p of atom 65", "is": "the most changed metal within 4 Å", "neighbours": "O at 1.88, 1.93 and 2.00 Å; nearest metal In at 3.00 Å", "from_the_defect_Å": 2.36, "in_the_perfect_film": "O at 1.99, 2.00, 2.00 and 2.06 Å; nearest metal In at 3.12 Å", "moved_from_there_Å": 0.38, "initial-state_shift_in_r²SCAN_eV": 0.74, "of_which_the_change_from_the_perfect_film_eV": 0.89, "shift_with_the_hole_eV": {"r²SCAN": 0.54, "LAK": 0.57, "HSE06": 0.55}}], "other_atoms_within_4_Å": {"columns": "the atom (and its neighbours), its distance from the defect in Å, its initial-state shift in r²SCAN, and the change in that from the perfect film, in eV", "rows": ["O 148 (In3Zn) 1.70 0.55 0.43", "In 30 (5 O) 2.24 0.39 0.42", "In 21 (5 O, was 6 O) 2.33 0.34 0.35", "O 141 (In2Zn) 2.70 -0.24 0.30", "Zn 62 (3 O, was 4 O) 2.79 0.71 0.78", "O 153 (In2Ga) 2.99 0.30 0.33", "Zn 60 (5 O) 3.04 0.46 0.32", "O 131 (In3Zn) 3.25 -0.07 0.19", "O 118 (In3Ga) 3.30 0.34 0.19", "O 166 (InGaZn) 3.31 0.35 0.12", "O 87 (In3Zn) 3.38 -0.17 0.03", "O 81 (In3Ga) 3.44 -0.13 0.01", "O 85 (In3Zn) 3.48 0.20 0.29", "In 5 (5 O) 3.54 0.17 0.20", "O 90 (In4) 3.59 0.26 -0.01", "O 162 (In3Zn) 3.69 -0.16 0.17", "O 79 (In3) 3.72 -0.51 -0.09", "In 0 (6 O) 3.77 0.15 -0.07", "In 38 (5 O) 3.83 0.05 -0.03"]}, "initial-state_shifts_in_r²SCAN_of_the_cell's_97_O": {"mean_change_from_the_perfect_film_of_the_13_within_4_Å_eV": 0.2, "greatest_eV": {"here": 0.93, "at_the_same_sites_in_the_perfect_film": 0.88}, "number_over_+0.8_eV": {"here": 3, "at_the_same_sites_in_the_perfect_film": 1}}, "rough_addition_to_the_shifts_beside_the_defect_if_it_were_alone,_with_no_background_or_free_carriers,_as_a_point_charge_in_the_film's_calculated_static_permittivity_eV": 0.37, "mean_seconds_for_one_hole_on_16_vCPUs,_with_the_last_two_starting_from_r²SCAN's_orbitals": {"the start in PBEsol": 364, "r²SCAN": 595, "LAK": 553, "HSE06": 3351}, "run_times": ["r²SCAN ground state, with core levels and field gradients, in VASP, 2 runs (167 to 168 atoms): 600 to 664 s each on 16 vCPUs (AMD EPYC, Intel Xeon).", "single points with a core hole in r²SCAN, then LAK, then HSE06, in VASP, 2 runs (167 atoms): 3,993 to 5,738 s each on 16 vCPUs (AMD EPYC).", "LAK ground state, with core levels and field gradients, in VASP (167 atoms): 585 s on 16 vCPUs (AMD EPYC).", "HSE06 ground state, with core levels and field gradients, in VASP (167 atoms): 2,701 s on 16 vCPUs (Intel Xeon)."]}